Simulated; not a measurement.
{"formula": "Ni", "space_group": "P6_3/mmc", "property": "Raman spectrum", "method": {"name": "harmonic modes at Γ, from force constants by displacements in r²SCAN", "program": "The DFT code, with our own scripts for the modes and their symmetries", "known_error": "In our tests on 8 metals, half of 23 measured Raman lines were met within 2.1%, but three were 13 to 15% off."}, "notes": ["The lines' areas aren't calculated.", "Scattering by magnons is left out.", "The k-points can move a metal's low modes far: in our tests a denser mesh raised one by half in one metal, and made a large imaginary one real in another.", "The remaining notes are on the crystal's structure and ground state.", "A real form can lie above another if it is made at high pressure or temperature. DFT can also misrank two forms, as r²SCAN puts rutile above anatase, and hcp Co above bcc.", "r²SCAN can give a metal moments that are too large, or that the real one lacks, and can choose the wrong order."], "caution": "Some of these results are doubtful; see the notes after them.", "values": {"lines_allowed_by_symmetry": 1, "strongest_line_cm-1": 110, "strongest_line_percent_of_area": null, "strongest_line_efficiency_1e-9_per_cm_per_sr": null, "total_efficiency_1e-9_per_cm_per_sr": null, "lines": [{"frequency_cm-1": 110, "symmetry": "E2g"}], "optical_modes_by_where_symmetry_allows_them": {"Raman": "E2g", "neither Raman nor infrared": "B1g"}}, "structure": {"cell": {"a": 2.446, "c": 4.071}, "sites": [["Ni", "2c", "1/3", "2/3", 0.25]], "relaxed_in": "r²SCAN", "starting_structure": "a calculated one from the Materials Project"}, "ground_state": {"method": "r²SCAN", "program": "dft", "energy_above_hull_meV_per_atom": 47, "magnetic_order": "ferromagnetic"}, "notes_on_the_results": {"notes": ["In r²SCAN the crystal has no gap, so any laser would be in resonance.", "A separate calculation of its harmonic spectrum, by frozen waves, found no imaginary mode at its own wavevectors.", "The remaining notes are on the crystal's structure and ground state.", "The crystal lies 47 meV per atom above another structure of this formula, a measured one (COD 9013024) in space group Fm-3m."]}, "run_times": {"this_property": ["r²SCAN finite-difference Γ-point phonons with their ground state (2 atoms, 11,664 k-points, spin-polarised): 74 s on 16 vCPUs (AMD EPYC)."]}}